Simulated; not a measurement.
{"step": "H2* + Cl* → HCl* + H*", "covered_by": "Cl*, 8 in the cell, or 7.8 a nm²", "face": "IrAl(110)", "about": "Part of a network of reactions for the thermal atomic layer deposition of IrAl on itself. The slab was cut from the crystal at rev-vdW-DF2's lattice (a = 3.006 Å), and is 6.5 Å thick, with its lowest 50% of atoms held and Al and Ir outermost. In rev-vdW-DF2 it had the lowest surface energy, by only 1 to 3%, of 8 endings of 5 low-index faces that aren't polar, each in its smallest cell, at chemical potentials midway between those of the film's equilibria with its two neighbouring solids. In rev-vdW-DF2's tests of this slab with Cl, CO and an adatom, a finer k-mesh than the energies' moved an energy of adsorption by up to 0.04 eV (2.2%), a wider cell (where the site was the same) by 0.02 eV (1.0%), and more held layers by 0.08 eV (4.1%), where the percentages are of those energies' mean size.", "method": "Plane-wave PAW DFT in our DFT code. rev-vdW-DF2 made the structures and vibrations, from starts that learned potentials proposed, and r²SCAN+rVV10, optB88-vdW and RPBE are single points on those structures. optB88-vdW is close kin to rev-vdW-DF2, so their agreement shows little. RPBE has no dispersion, so it binds large fragments too weakly, to the slab and to each other. A star marks what is adsorbed. Energies are electronic, with no zero-point energy unless they say so. PET-MAD ran with D3 dispersion. The slab is Al32Ir32, with its lowest 32 atoms held, in a cell of 1.02 nm² by 25 Å, with a dipole correction. Its k-mesh is 2×2 shifted for structures and 3×3 for energies, which are extrapolated from a Gaussian smearing of 0.2 eV. Each energy had a search for lower electronic states. rev-vdW-DF2's also tested for a magnet, and the other methods have spin only where it found one. In a bond or a structure the slab's atoms are marked (s) and the layer's (l), and z is from the slab's highest atom under the layer alone. Atoms count as bonded within 1.22 times the sum of their covalent radii plus 0.1 Å, and hollows of different stacking aren't told apart. Wavenumbers are with the slab held still, so by the reduced mass the stretch of a bond to one of its atoms is too low, by up to about half where that atom is much the lighter. The layer is held still too, so the stretch of a heavy atom's bond to one of its light atoms can be several times too low. The layer's copies are spectators, and whatever the equation names is added to them. Every structure has that same count, which stay whole on the slab but are arranged anew, and its energy is taken against the layer alone, as its own search arranged it, which needn't be the lowest way. What is added can squeeze the spectators into the rest of a small cell, which can cost more than on a wide face at this coverage. Only a metal atom that is added, bare or in a complex, may bond to spectators, and not if one of its ligands is their like. Any other bond to one counts as another species, and so as another step. Whether such a layer would form, or last at a process's temperature, isn't tested here. Each reactant and product is at its lowest found, in a cell of its own with the whole layer. But H2* was sought by landing the free molecule, so a lower form may lie behind a barrier. A path may pass through such a form, and the values still count from the given one.", "the_layer_alone_in_rev-vdW-DF2": {"copies_by_their_bonds": {"Cl to 2 Al and 1 Ir": 8}}, "search": "The learned potential PET-MAD began 36 scans and 80 guesses with the bonds half made, tried tops in 80 further arrangements of the spectators, and refined the lowest. DFT tried 2 of its lowest paths, and a lower one may exist. Moves between sites, of the spectators too, are taken to be faster than the step.", "known_errors": ["Against 15 barriers of small molecules on Ru, Rh, Ir and NiAl, derived from measurements (three are those of functionals that match molecular beams, one of them RPBE), the mean absolute error was 0.41 eV (46% of the mean size) in rev-vdW-DF2, 0.50 (55%) in r²SCAN+rVV10, 0.35 (39%) in optB88-vdW and 0.16 (18%) in RPBE. On average rev-vdW-DF2 put the 7 from the gas 0.56 eV (77%) too low, the 5 splittings on the surface 0.29 eV (31%) too low and the 3 recombinations 0.28 eV (22%) too high. In rev-vdW-DF2, 29 differences between them of over 0.2 eV (0.87 on average) were 58% off, and 86% had the right sign. So rev-vdW-DF2 missed our pass mark (0.2 eV and 25%, with differences under 50% off and 85% right in sign). RPBE met it. Trends between faces are barely tested. No measured case had a halogen, a precursor or a large ligand, or was on Mo or a silicide.", "That check is of clean faces. Among spectators only two values were checked, water's binding among O on Ru and CO's barrier to burning among O on Rh (with 0.44 of a layer, against the measured 0.5), and the mean absolute error was 0.18 eV (20% of the mean size) in rev-vdW-DF2, 0.33 (37%) in r²SCAN+rVV10, 0.18 (21%) in optB88-vdW and 0.27 (30%) in RPBE. These are too few for a pass.", "A lower arrangement may exist. A fragment that is no step's reactant has seldom had such a start.", "Of 161 random states and tops on covered faces, a search twice as long from another seed found one lower by over 0.1 eV for 29 (18%), by 1.12 eV at most, and only a higher one for 25. It found one for 1 of the 2 that had none.", "In 14 random cases with no spin in the narrower cells, VASP's r²SCAN+rVV10 gave the saddles' heights over their two ends within 0.008 eV of this program's on average (1.0% of their mean size), and 0.04 eV at worst."], "outcome": "The top is a saddle that was converged on DFT's forces, with a negative curvature along its mode. DFT relaxations from its two sides gave the structures before and after it. Those could stop at 0.05 eV/Å, so either may be a shelf and no true minimum.", "top_above_the_reactants_eV": {"covered": {"rev-vdW-DF2": 1.0, "r²SCAN+rVV10": 0.9, "optB88-vdW": 1.1, "RPBE": 1.24, "range": "0.34 eV, 32% of their mean size (0.20 eV without RPBE)"}}, "top_above_the_products_eV": {"covered": {"rev-vdW-DF2": 1.53, "r²SCAN+rVV10": 1.57, "optB88-vdW": 1.52, "RPBE": 2.2, "range": "0.68 eV, 40% of their mean size (0.05 eV without RPBE)"}}, "reaction_energy_eV": {"covered": {"rev-vdW-DF2": -0.53, "r²SCAN+rVV10": -0.68, "optB88-vdW": -0.42, "RPBE": -0.96, "range": "0.54 eV, 83% of their mean size (0.26 eV without RPBE)", "signs": "agree"}, "clean": {"rev-vdW-DF2": 0.18, "r²SCAN+rVV10": 0.14, "optB88-vdW": 0.23, "RPBE": 0.04}}, "rates": {"about": "By transition-state theory, at kT/h over the highest in free energy of the top and the two sides, with no tunnelling, diffusion or count of equivalent paths. Where two fragments meet, a constant is per site, and is to be multiplied by both coverages. The adsorbate's atoms vibrate harmonically on a rigid slab, with imaginary modes and those under 50 cm⁻¹ raised to that, which understates the entropy of what is loosely bound. They leave out the layer's own vibrations and the entropy of its arrangements.", "°C": [200, 300, 400], "forward": {"rev-vdW-DF2_zero_point_change_to_the_top_eV": 0.02, "rev-vdW-DF2_prefactor_over_the_top_at_300_°C_per_s": "4.7e+09", "log10_rate_constant_per_s": {"rev-vdW-DF2": [-0.9, 0.8, 1.9], "r²SCAN+rVV10": [0.1, 1.6, 2.7], "optB88-vdW": [-2.1, -0.2, 1.1], "RPBE": [-3.5, -1.4, 0.1], "range": [3.6, 3.0, 2.6], "range_without_RPBE": [2.2, 1.8, 1.6]}}, "backward": {"rev-vdW-DF2_zero_point_change_to_the_top_eV": -0.08, "rev-vdW-DF2_prefactor_over_the_top_at_300_°C_per_s": "1.0e+11", "log10_rate_constant_per_s": {"rev-vdW-DF2": [-4.4, -1.8, 0.1], "r²SCAN+rVV10": [-4.9, -2.2, -0.2], "optB88-vdW": [-4.3, -1.7, 0.2], "RPBE": [-11.5, -7.6, -4.9], "range": [7.2, 5.9, 5.1], "range_without_RPBE": [0.6, 0.5, 0.4]}}}, "in_rev-vdW-DF2": {"apart": {"H2*": "it lies clear of the slab", "Cl*": "Cl to 1 Al", "HCl*": "it lies clear of the slab", "H*": "H to 1 Ir"}, "along_the_path": {"before": {"eV_against_the_top_on_the_structures_mesh": -1.07, "parting_H1–H2_Å": 0.75, "forming_H2–Cl3_Å": 3.36, "bonded": "Cl to 1 Ir"}, "top": {"eV_against_the_top_on_the_structures_mesh": 0.0, "parting_H1–H2_Å": 0.92, "forming_H2–Cl3_Å": 1.74, "bonded": "H to 1 Ir; Cl to 1 Ir"}, "after": {"eV_against_the_top_on_the_structures_mesh": -0.92, "parting_H1–H2_Å": 2.87, "forming_H2–Cl3_Å": 1.33, "bonded": "H to 1 Al and 1 Ir; Cl to 1 Ir"}}, "at_the_top": {"bonds_to_the_slab_Å": {"H1–Ir(s)": [1.96], "Cl3–Ir(s)": [2.44]}, "own_bonds_Å": {"H1–H2": 0.92}, "bader_charge_e": -0.38, "bader_charges_e": {"H1": -0.23, "H2": 0.21, "Cl3": -0.37}, "work_function_eV": {"the_layer_alone": 5.58, "with_it": 5.99}, "wavenumbers_cm-1": "688i 159 192 231 552 696 986 1021 1738", "to_the_nearest_spectators_Å": ["H1–Cl(l) 2.74", "Cl3–Cl(l) 3.10", "Cl3–Cl(l) 3.16"]}}, "notes": ["The clean face's top is no saddle.", "The two faces' tops are bound in unlike ways, so their difference includes a change of path."], "doubts": ["Some of these results are doubtful; see the notes after them."], "notes_on_the_results": {"doubts": ["On PET-MAD 17 of 40 starts of H2* on the clean face broke up, so it may split as it lands. Its state is only the lowest that stayed whole."]}, "run_times": ["a search for a fragment's layers with the learned potential PET-MAD (80 atoms): 2,032 s on 16 vCPUs (AMD EPYC).", "anneals by molecular dynamics, and relaxations with a learned potential, and not DFT (72 atoms): 93 s on one shared H100.", "relaxations with a learned potential, and not DFT (72 atoms): 2 s on one shared H100.", "rev-vdW-DF2 relaxation of a slab in our DFT code, 4 runs (72 atoms): 51 to 169 s each on 16 vCPUs (AMD EPYC, Intel Xeon).", "rev-vdW-DF2 single point on a slab in our DFT code, with a search for lower electronic states, 4 runs (72 to 75 atoms): 19 to 331 s each on 16 vCPUs (AMD EPYC).", "a search for a fragment's poses with the learned potential PET-MAD (66 atoms): 129 s on 16 vCPUs (AMD EPYC).", "a search for a step's saddles with the learned potential PET-MAD, 2 runs (67 to 75 atoms): 1,664 to 2,776 s each on 16 vCPUs (AMD EPYC, Intel Xeon).", "a search for a fragment's poses among spectators with the learned potential PET-MAD (74 atoms): 149 s on 16 vCPUs (AMD EPYC).", "rev-vdW-DF2 search for a saddle and its ends in our DFT code, with the learned potential PET-MAD choosing the steps (75 atoms): 1,133 s on 16 vCPUs (Intel Xeon).", "r²SCAN+rVV10 single point on a slab in our DFT code, with a search for lower electronic states, 2 runs (72 to 75 atoms): 97 to 133 s each on 16 vCPUs (AMD EPYC).", "optB88-vdW single point on a slab in our DFT code, with a search for lower electronic states, 2 runs (72 to 75 atoms): 43 to 76 s each on 16 vCPUs (AMD EPYC, Intel Xeon).", "RPBE single point on a slab in our DFT code, with a search for lower electronic states, 2 runs (72 to 75 atoms): 35 to 49 s each on 16 vCPUs (AMD EPYC, Intel Xeon).", "rev-vdW-DF2 force constants of an adsorbate by finite differences in our DFT code (75 atoms): 455 s on 16 vCPUs (Intel Xeon)."]}